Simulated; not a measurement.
{"formula": "Na3ScU2Te6", "space_group": "C2/m", "property": "orbital make-up of the electronic states", "method": {"name": "r²SCAN+rVV10, with Löwdin's projections of the states", "program": "our DFT code", "known_error": "In our tests on 61 crystals, our DFT code and VASP agreed within 0.05 eV on a centre and 1 point on a share nine times in ten, but another choice of orbitals often changes a share by 10 to 60% of itself, and typically moves a centre by 0.1 eV, or by 0.3 for an early metal's d and 0.7 for a metal's p."}, "notes": ["Our DFT code projects the states on free atoms' orbitals, made orthogonal by Löwdin's method, and our own script averages over energy, so counts and shares are approximate.", "A shell's centre is the mean energy of the middle 80% of its filled states, over all its element's atoms, and its marks are the means around their 10% and 90% points. Its count includes its share of the bonds, so a formally empty shell has one too.", "Energies are from the valence-band top, and states are counted down to −12 eV, or −17 for Sc 3d, U 6d, Te 5s and Te 5p. A shell may have gaps between its marks, so its centre is a mean and needn't be a level. Weight in a distant band can pull a mark far out, and the centre too.", "In reality the 5f states of U are much changed by spin–orbit coupling and by correlation, which are left out, so their figures are only a rough guide.", "The shares of the highest filled and the lowest empty state are means over any states that are degenerate with them. Those within 0.3 eV can differ, since a flatter band nearby can outweigh that state.", "The rest of the states lies in shells that aren't named, such as most elements' outer s, or in no orbital, as between the atoms. Most metals' empty p shells aren't projected on, so their neighbours' counts and shares take in part of that weight.", "The d shells of Sc and U are wide enough to take in part of the neighbours' states, so their weight in the filled states can be too high.", "These states are calculated without spin–orbit coupling, which would split Te 5p.", "The remaining notes are on the crystal's structure and ground state.", "A partly filled 5f shell has several states in r²SCAN, and a calculation can end in one that is up to 0.1 eV per atom above the lowest, with another gap and another ranking of the magnetic orders.", "The ground state's moments on uranium are the spins alone, without the orbital moments that spin–orbit coupling brings. The real moments on uranium, and their order, may be quite different, or they may vanish.", "The ground state's band edges weren't searched for again with spin–orbit coupling, so its gap with that may be too wide. The ground state's two gaps alone don't show whether spin–orbit coupling has inverted the bands.", "With spin–orbit coupling a gap in r²SCAN+rVV10 is usually too narrow, unless the bands are inverted, so it needn't be nearer the real one than the gap without.", "r²SCAN+rVV10 can choose the wrong magnetic order, or give one to a crystal that really has none."], "caution": "The crystal's structure or ground state is in some doubt; see the notes after the results.", "values": {"filled_shells": {"Sc 3d": {"electrons_per_atom": 1.6, "centre_eV": -2.78, "lower_mark_eV": null, "upper_mark_eV": -1.3}, "U 6d": {"electrons_per_atom": 2.1, "centre_eV": null, "lower_mark_eV": null, "upper_mark_eV": -2.0}, "U 5f": {"electrons_per_atom": 3.2, "centre_eV": -0.26, "lower_mark_eV": -1.8, "upper_mark_eV": 0.0}, "Te 5s": {"electrons_per_atom": 1.7, "centre_eV": -11.19, "lower_mark_eV": -11.6, "upper_mark_eV": -10.5}, "Te 5p": {"electrons_per_atom": 4.7, "centre_eV": -2.8, "lower_mark_eV": -4.0, "upper_mark_eV": -1.8}}, "shares_within_0.3_eV_of_the_valence_band_top_percent": {"U 5f": 90, "Te 5p": 5, "U 6d": 2, "Sc 3d": 2, "the rest": 1}, "shares_within_0.3_eV_of_the_conduction_band_bottom_percent": {"U 6d": 40, "Sc 3d": 39, "Te 5p": 8, "U 5f": 4, "the rest": 9}, "shares_of_the_highest_filled_state_percent": {"U 5f": 86, "Te 5p": 8, "Sc 3d": 3, "U 6d": 1, "the rest": 1}, "shares_of_the_lowest_empty_state_percent": {"U 6d": 45, "Sc 3d": 37, "Te 5p": 6, "U 5f": 1, "Te 5s": 1, "the rest": 9}}, "structure": {"cell": {"a": 7.662, "b": 13.274, "c": 7.852, "beta": 109.05}, "sites": [["Na", "2a", 0, 0, 0], ["Na", "4g", 0, 0.3282, 0], ["Sc", "2d", 0, 0.5, 0.5], ["U", "4h", 0, 0.1663, 0.5], ["Te", "4i", 0.2639, 0, 0.736], ["Te", "8j", 0.2367, 0.3422, 0.7365]], "relaxed_in": "r²SCAN+rVV10", "starting_structure": "a calculated one from the Alexandria database"}, "ground_state": {"method": "r²SCAN+rVV10", "program": "our DFT code", "energy_above_hull_meV_per_atom": 10, "magnetic_order": "antiferromagnetic"}, "notes_on_the_results": {"notes": ["Part of U 6d lies far down, among the s bands, which pull its lower mark down to −11.1 eV, and can pull its centre too, which comes out at −3.88 eV, so neither is given as a value.", "Part of Sc 3d lies far down, among the s bands, which pull its lower mark down to −6.7 eV, so that isn't given as a value.", "The remaining notes are on the crystal's structure and ground state.", "In r²SCAN+rVV10, a gap as narrow as this crystal's is often half the real one, or less."]}, "run_times": {"this_property": ["Our DFT code, r²SCAN+rVV10 single point with density of states, with its SCF unconverged (24 atoms, 48 k-points, 280-point k-mesh for the density of states, spin-polarised): 18 min on 16 vCPUs (Intel Xeon).", "Our DFT code, r²SCAN+rVV10 single point with density of states (24 atoms, 48 k-points, 280-point k-mesh for the density of states, spin-polarised): 39 min on 32 vCPUs (Intel Xeon).", "Together these used 26 vCPU-hours."]}}